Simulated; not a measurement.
{"formula": "PtSe2", "space_group": "P-3m1", "property": "the optical frequencies, with the atoms that move in each", "method": {"name": "lattice dynamics at Γ, starting from the crystal as relaxed in BLYP", "program": "our DFT code", "run_in": "BLYP", "as_run": ["Our DFT code calculated the vibrations at Γ by perturbation theory in BLYP, for the relaxed crystal."], "in_general": "The harmonic frequencies at the zone centre of the primitive cell are calculated in the ground state's own method and magnetic order, for a metal or an insulator. They leave out the longitudinal shift, anharmonicity and the rest of the zone, so they can't show that a crystal is stable. Against 15 or more crystals' measurements, r²SCAN's and HSE06's highest frequency was typically 2 or 3% off, more if soft. Our DFT code gives the force constants, or VASP the forces on displaced atoms, from which our own scripts take them. The scripts impose the crystal's symmetry and the acoustic sum rule, and find the modes."}, "notes": ["Our DFT code calculated the vibrations at Γ by perturbation theory in BLYP, for the relaxed crystal."], "caution": "Some of these results are doubtful; see the notes after them.", "structure": {"cell": {"a": 3.82, "c": 10.914}, "sites": [["Pt", "1a", 0, 0, 0], ["Se", "2d", "1/3", "2/3", 0.1219]], "relaxed_in": "BLYP", "starting_structure": "a measured one from the Crystallography Open Database"}, "values": {"lowest_optical_vibration_at_Γ_in_cm⁻¹": 157, "highest_vibration_at_Γ_without_the_longitudinal_shift_in_cm⁻¹": 210}, "notes_on_the_results": {"notes": ["Optical vibrations at Γ in cm⁻¹, each with the element that has the largest share of its kinetic energy: 157 (×2, 100% Se), 187 (100% Se), 197 (×2, 55% Se), 210 (55% Se). In a polar crystal these are the transverse frequencies.", "Each element's frequency in cm⁻¹, if one of its atoms moved in every primitive cell, all in step, with the other atoms held, as a root mean square over sites and directions: Pt 135 and Se 159. That leaves out the forces between an atom and its own copies, the nearest 3.8 Å away, so an atom that moved alone could be far faster. The root mean square of all the frequencies at Γ, with the three acoustic ones as zero, is 151 cm⁻¹."], "on_the_method": {"caveats": ["Its layers, chains or molecules are all but unbound in this functional, so its volume probably depends on where the relaxation stopped."]}}, "run_times": {"this_calculation": ["Our DFT code, BLYP DFPT Γ-point phonons with their ground state (3 atoms, 192 k-points, cell with vacuum): 21 s on 4 vCPUs (AMD EPYC)."]}}